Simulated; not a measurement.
{"formula": "YFe2GeC", "space_group": "Cmcm", "property": "orbital make-up of the electronic states", "method": {"name": "r²SCAN, with Löwdin's projections of the states", "program": "our DFT code", "known_error": "In our tests on 61 crystals, our DFT code and VASP agreed within 0.05 eV on a centre and 1 point on a share nine times in ten, but another choice of orbitals often changes a share by 10 to 60% of itself, and typically moves a centre by 0.1 eV, or by 0.3 for an early metal's d and 0.7 for a metal's p."}, "notes": ["Our DFT code projects the states on free atoms' orbitals, made orthogonal by Löwdin's method, and our own script averages over energy, so counts and shares are approximate.", "A shell's centre is the mean energy of the middle 80% of its filled states, over all its element's atoms, and its marks are the means around their 10% and 90% points. Its count includes its share of the bonds, so a formally empty shell has one too.", "Energies are from the Fermi level, and states are counted down to −12 eV, or −17 for Y 4d, Ge 4s, Ge 4p and C 2p. A shell may have gaps between its marks, so its centre is a mean and needn't be a level. Weight in a distant band can pull a mark far out, and the centre too.", "Densities of states are of both spins, and are converged to about 5%, except beside narrow peaks and in dips. Those at the Fermi level are averaged over about 0.1 eV, so beside a steep edge they take in its tail.", "The rest of the states lies in shells that aren't named, such as most elements' outer s, or in no orbital, as between the atoms. Most metals' empty p shells aren't projected on, so their neighbours' counts and shares take in part of that weight.", "The d shell of Y is wide enough to take in part of the neighbours' states, so its weight in the filled states and at the Fermi level can be too high.", "The remaining notes are on the crystal's structure and ground state.", "r²SCAN puts the magnetic metals Cr, Fe and Co too low in energy beside many of their compounds, so one that has been made can seem unstable, most of all where that element is among its competing phases.", "r²SCAN can give a metal moments that are too large, or that the real one lacks, and can choose the wrong order."], "values": {"filled_shells": {"Y 4d": {"electrons_per_atom": 2.1, "centre_eV": null, "lower_mark_eV": null, "upper_mark_eV": -0.8}, "Fe 3d": {"electrons_per_atom": 6.7, "centre_eV": -2.81, "lower_mark_eV": -4.8, "upper_mark_eV": -1.0}, "Ge 4s": {"electrons_per_atom": 1.4, "centre_eV": -9.69, "lower_mark_eV": -10.7, "upper_mark_eV": -6.2}, "Ge 4p": {"electrons_per_atom": 3.2, "centre_eV": -3.76, "lower_mark_eV": -5.6, "upper_mark_eV": -1.5}, "C 2p": {"electrons_per_atom": 3.3, "centre_eV": -3.56, "lower_mark_eV": -5.2, "upper_mark_eV": -1.3}}, "states_at_the_fermi_level_per_eV_per_atom": 0.26, "mean_states_per_eV_per_atom_in_ranges_from_the_fermi_level": {"−1.5 to 0 eV": 0.57, "−0.3 to 0 eV": 0.27, "0 to 0.3 eV": 0.4, "0 to 1.5 eV": 0.64}, "shares_at_the_fermi_level_percent": {"Fe 3d": 60, "Y 4d": 17, "Ge 4p": 11, "C 2p": 7, "Ge 4s": 1, "the rest": 4}, "states_at_the_fermi_level_per_eV_per_atom_of_its_element": {"Y 4d": 0.22, "Fe 3d": 0.39, "Ge 4s": 0.007, "Ge 4p": 0.15, "C 2p": 0.093}}, "structure": {"cell": {"a": 3.629, "b": 10.86, "c": 7.202}, "sites": [["Y", "4c", 0, 0.4609, 0.25], ["Fe", "8f", 0, 0.1637, 0.0523], ["Ge", "4c", 0, 0.7349, 0.25], ["C", "4a", 0, 0, 0]], "relaxed_in": "r²SCAN", "starting_structure": "a calculated one from the Alexandria database"}, "ground_state": {"method": "r²SCAN", "program": "our DFT code", "energy_above_hull_meV_per_atom": 33, "magnetic_order": "antiferromagnetic"}, "notes_on_the_results": {"notes": ["Part of Y 4d lies far down, among the s bands, which pull its lower mark down to −9.9 eV, and can pull its centre too, which comes out at −3.44 eV, so neither is given as a value.", "Within 1.5 eV of the Fermi level the density of states, per eV and atom and averaged over about 0.1 eV, is highest (1.08) at the lower end of that range. Within 1.5 eV of the Fermi level it is lowest (0.23) at −0.05 eV."]}, "run_times": {"this_property": ["Our DFT code, r²SCAN single point with density of states (20 atoms, 200 k-points, 972-point k-mesh for the density of states, spin-polarised): 2.6 min on 16 vCPUs (AMD EPYC)."]}}